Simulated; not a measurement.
{"series": "W through openings in monolayer 1T-SnS₂", "what_changes": "the opening", "about": "These values are gathered from the members' own records, and the series may have further members that aren't given here. A pair of members is compared in the methods that have both. The methods disagree on it if two put it in opposite orders, each by more than any stated margin, and it's otherwise too close to tell if one is within that margin. Signs are counted likewise. A percentage is null where the mean size is within the margin. Agreement between methods doesn't show that they're right.", "quantities": [{"quantity": "the barrier for one neutral atom to pass through, from where it lands on the upper face (0 where it falls into the opening; a low one can hide a deep trap, as it leaves out the energy to get away), in eV", "methods_and_checks": ["Plane-wave PAW DFT in our DFT code, on a neutral, free-standing sheet. r²SCAN+rVV10 (in TaS₂ and NbS₂, rev-vdW-DF2) relaxed the minima and paths, which the learned potential PET-MAD-S 1.6 proposed, and the other functionals are single points at its structures. The barriers are unchecked, as we found no measured one for a metal's passage through a known opening. Against related measurements, mostly on supported sheets or bulk crystals, r²SCAN+rVV10 missed two of our marks. Taking a top under the free atom's energy plus 0.3 eV as passable, it gave 4 of 5 reported outcomes (3 of them inferred with DFT's help), but not the only one that was blocked, Au at bilayer silica. For K on graphene it gave a binding 46% (0.46 eV) stronger, and a height just over 7% lower, than those on graphite, against marks of 25% and 7%. It met our marks on 6 bond lengths in graphene's holes (1.2% off on average; 4 are EXAFS fits of N-doped carbon powders) and on adatoms' sites and magnetism (5 of 6 right, but not Co's site). The search can miss a lower path or minimum. A second one, with other random starts and twice the effort, moved 5 of 58 random cases' barriers by over 0.1 eV: one down by 0.4 eV (53%), and four up by 8 to 14%. Another learned potential led DFT to a barrier over 0.1 eV lower in 2 of 27 (by 4 to 5%), and to such a deeper minimum in 1 of 28 (by 7% of its binding). Cells about twice as large moved 10 barriers by 0.05 eV on average (1.5% of their mean, but 45% of the smallest), and their binding energies by up to 7%, though the cases that depend most on the k-mesh weren't among them. In 4 cases VASP, on the same structures, differed by up to 0.02 eV in the barrier (at most 8%) and up to 0.13 eV in the binding energy (29% of that one)."]}, {"quantity": "the atom's binding energy in the deepest minimum that was found at the opening with the sheet's atoms in their places, from the free atom (positive where it binds), in eV", "methods_and_checks": ["Plane-wave PAW DFT in our DFT code, on a neutral, free-standing sheet. r²SCAN+rVV10 (in TaS₂ and NbS₂, rev-vdW-DF2) relaxed the minima and paths, which the learned potential PET-MAD-S 1.6 proposed, and the other functionals are single points at its structures. The barriers are unchecked, as we found no measured one for a metal's passage through a known opening. Against related measurements, mostly on supported sheets or bulk crystals, r²SCAN+rVV10 missed two of our marks. Taking a top under the free atom's energy plus 0.3 eV as passable, it gave 4 of 5 reported outcomes (3 of them inferred with DFT's help), but not the only one that was blocked, Au at bilayer silica. For K on graphene it gave a binding 46% (0.46 eV) stronger, and a height just over 7% lower, than those on graphite, against marks of 25% and 7%. It met our marks on 6 bond lengths in graphene's holes (1.2% off on average; 4 are EXAFS fits of N-doped carbon powders) and on adatoms' sites and magnetism (5 of 6 right, but not Co's site). The search can miss a lower path or minimum. A second one, with other random starts and twice the effort, moved 5 of 58 random cases' barriers by over 0.1 eV: one down by 0.4 eV (53%), and four up by 8 to 14%. Another learned potential led DFT to a barrier over 0.1 eV lower in 2 of 27 (by 4 to 5%), and to such a deeper minimum in 1 of 28 (by 7% of its binding). Cells about twice as large moved 10 barriers by 0.05 eV on average (1.5% of their mean, but 45% of the smallest), and their binding energies by up to 7%, though the cases that depend most on the k-mesh weren't among them. In 4 cases VASP, on the same structures, differed by up to 0.02 eV in the barrier (at most 8%) and up to 0.13 eV in the binding energy (29% of that one)."], "members": [{"member": "no defect", "note": "In r²SCAN+rVV10 a minimum with an atom of the sheet out of its place lies 2.42 eV deeper. The finer k-mesh moved r²SCAN+rVV10's binding energy from 5.71 to 5.37 eV, so it probably depends on the cell's size too. The finer k-mesh moved r²SCAN+rVV10's barrier from 1.04 to 0.88 eV, so it probably depends on the cell's size too.", "r²SCAN+rVV10": 5.37, "HSE06+rVV10": 5.5, "rev-vdW-DF2": 6.3, "RPBE": 4.98}, {"member": "one S vacancy in the upper face", "note": "The finer k-mesh moved r²SCAN+rVV10's binding energy from 8.31 to 7.96 eV, so it probably depends on the cell's size too. The finer k-mesh moved r²SCAN+rVV10's barrier from 0.56 to 0.75 eV, so it probably depends on the cell's size too.", "r²SCAN+rVV10": 7.96, "HSE06+rVV10": 7.77, "rev-vdW-DF2": 8.8, "RPBE": 7.64}, {"member": "two S vacancies, one in each face and as close as they can be", "note": "In r²SCAN+rVV10 a minimum with an atom of the sheet out of its place lies 0.92 eV deeper.", "r²SCAN+rVV10": 6.61, "HSE06+rVV10": 6.63, "rev-vdW-DF2": 7.15, "RPBE": 5.98}], "agreement": {"margin": 0.1, "all methods": {"on_each_member's_sign": {"agree": 3, "disagree": 0}, "on_each_pair's_order": {"agree": 3, "disagree": 0}}, "HSE06+rVV10 against r²SCAN+rVV10": {"on_each_member's_sign": {"agree": 3, "disagree": 0}, "on_each_pair's_order": {"agree": 3, "disagree": 0}, "mean_difference": -0.0133, "mean_absolute_difference_as_percent_of_the_mean_size": 1.7, "mean_absolute_difference_in_changes_between_members_as_percent_of_their_mean_size": 12.4}, "rev-vdW-DF2 against r²SCAN+rVV10": {"on_each_member's_sign": {"agree": 3, "disagree": 0}, "on_each_pair's_order": {"agree": 3, "disagree": 0}, "mean_difference": 0.77, "mean_absolute_difference_as_percent_of_the_mean_size": 11.6, "mean_absolute_difference_in_changes_between_members_as_percent_of_their_mean_size": 15.1}, "RPBE against r²SCAN+rVV10": {"on_each_member's_sign": {"agree": 3, "disagree": 0}, "on_each_pair's_order": {"agree": 3, "disagree": 0}, "mean_difference": -0.447, "mean_absolute_difference_as_percent_of_the_mean_size": 6.7, "mean_absolute_difference_in_changes_between_members_as_percent_of_their_mean_size": 12.0}}}]}